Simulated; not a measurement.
{"formula": "Cu2CdSiTe2S2", "space_group": "Fmm2", "property": "Seebeck coefficient against doping and temperature", "of": {"carriers": "electrons"}, "method": {"name": "Boltzmann equation at a constant relaxation time, on HSE06's bands with spin–orbit coupling, as our own script fitted them to its levels and r²SCAN's", "program": "The DFT code and BoltzTraP2 26.3.1", "known_error": "In our tests on 16 doped crystals with gaps under 1 eV in r²SCAN, it missed 66 measured coefficients by 20 μV/K in the median, and nine in ten by under 70."}, "notes": ["Each mass is that of one parabolic band with as many electrons and the same conductivity or Seebeck coefficient.", "The values without an axis are for grains of all orientations side by side.", "While one sign of carrier conducts, the coefficient depends on how the relaxation time changes with energy, and not on its length. The second set of values has scattering in proportion to the density of states, which in doped crystals missed measurements by more, nearly always falling short, and sometimes had the wrong sign.", "Doping only moves the Fermi level in the static crystal's bands, which is crude at 10²¹ per cm³. Phonon drag and polarons are left out, and whether the crystal can be so doped or so heated isn't calculated.", "The remaining notes are on the crystal's structure and ground state.", "r²SCAN puts Cu's and Ag's filled d levels too high, so such a compound's gap is typically 0.6 to 1.1 eV too narrow, and can close."], "caution": "Some of these results are doubtful; see the notes after them.", "structure": {"cell": {"a": 8.194, "b": 8.265, "c": 11.006}, "sites": [["Cu", "8b", 0.25, 0.25, 0], ["Cd", "4a", 0, 0, 0.2079], ["Si", "4a", 0, 0, 0.7114], ["Te", "8c", 0, 0.231, 0.859], ["S", "8d", 0.2143, 0, 0.5947]], "relaxed_in": "r²SCAN", "starting_structure": "a calculated one from the Open Quantum Materials Database"}, "values": {"net_doping_per_cm3": [1e+18, 1e+19, 1e+20, 1e+21], "seebeck_coefficient_microvolt_per_K": {"300 K": [-317, -157, -60, null], "600 K": [-446, -259, -112, null], "900 K": [-516, -324, -156, null]}, "seebeck_coefficient_with_scattering_by_density_of_states_microvolt_per_K": {"300 K": [-239, -72, -28, null], "600 K": [-345, -163, -56, null], "900 K": [-418, -228, -85, null]}, "seebeck_coefficient_by_axis_microvolt_per_K": {"a": {"300 K": [-327, -167, -65, null], "600 K": [-460, -272, -121, null], "900 K": [-529, -338, -168, null]}, "b": {"300 K": [-315, -154, -55, null], "600 K": [-439, -252, -104, null], "900 K": [-507, -314, -144, null]}, "c": {"300 K": [-307, -147, -56, null], "600 K": [-433, -248, -106, null], "900 K": [-505, -313, -148, null]}}, "conductivity_over_relaxation_time_1e18_per_ohm_m_s": {"300 K": [0.12, 1.1, 9.3, null], "600 K": [0.11, 1.0, 8.9, null], "900 K": [0.096, 0.94, 8.5, null]}, "conductivity_over_relaxation_time_by_axis_1e18_per_ohm_m_s": {"a": {"300 K": [0.13, 1.3, 12, null], "600 K": [0.13, 1.3, 12, null], "900 K": [0.12, 1.2, 12, null]}, "b": {"300 K": [0.11, 0.99, 7.5, null], "600 K": [0.09, 0.86, 7.1, null], "900 K": [0.078, 0.76, 6.5, null]}, "c": {"300 K": [0.13, 1.1, 7.9, null], "600 K": [0.1, 0.95, 7.6, null], "900 K": [0.085, 0.83, 7.1, null]}}, "undoped_seebeck_coefficient_microvolt_per_K": {"600 K": -420, "900 K": -297}, "undoped_seebeck_coefficient_with_scattering_by_density_of_states_microvolt_per_K": {"600 K": -911, "900 K": -620}, "undoped_seebeck_coefficient_by_axis_microvolt_per_K": {"a": {"600 K": -15, "900 K": -29}, "b": {"600 K": -825, "900 K": -602}, "c": {"600 K": -920, "900 K": -648}}, "undoped_conductivity_over_relaxation_time_1e18_per_ohm_m_s": {"600 K": 7.7e-05, "900 K": 0.0065}, "undoped_conductivity_over_relaxation_time_by_axis_1e18_per_ohm_m_s": {"a": {"600 K": 0.00012, "900 K": 0.011}, "b": {"600 K": 5.3e-05, "900 K": 0.0042}, "c": {"600 K": 5.6e-05, "900 K": 0.0045}}, "undoped_carriers_of_each_sign_per_cm3": {"600 K": 520000000000000.0, "900 K": 4.9e+16}, "fermi_level_above_the_conduction_band_bottom_eV": {"300 K": [-0.02, 0.06, 0.21, null], "600 K": [-0.12, 0.01, 0.2, null], "900 K": [-0.25, -0.06, 0.17, null]}, "conductivity_mass_in_electron_masses": {"300 K": [0.23, 0.25, 0.3, null], "600 K": [0.27, 0.27, 0.32, null], "900 K": [0.3, 0.3, 0.33, null]}, "seebeck_mass_in_electron_masses": {"300 K": [0.25, 0.3, 0.44, null], "600 K": [0.34, 0.37, 0.45, null], "900 K": [0.4, 0.41, 0.46, null]}, "highest_power_factor_over_relaxation_time_1e10_W_per_m_K2_s": {"300 K": 3.6, "600 K": 11, "900 K": 22}, "doping_at_that_power_factor_per_cm3": {"300 K": 4e+19, "600 K": 1e+20, "900 K": 2e+20}, "seebeck_coefficient_at_that_power_factor_microvolt_per_K": {"300 K": -92, "600 K": -114, "900 K": -117}, "with_a_coefficient_of_at_least_100_microvolt_per_K": {"highest_power_factor_over_relaxation_time_1e10_W_per_m_K2_s": {"300 K": 3.6}, "doping_at_that_power_factor_per_cm3": {"300 K": 3e+19}, "seebeck_coefficient_at_that_power_factor_microvolt_per_K": {"300 K": -100}}, "gap_of_these_bands_eV": 1.14}, "ground_state": {"method": "r²SCAN", "program": "dft", "energy_above_hull_meV_per_atom": 77, "magnetic_order": "none"}, "notes_on_the_results": {"notes": ["The bands are r²SCAN's, corrected by a fit to HSE06's own levels at 50 k-points. Near the edges the fit misses a point that is left out of it by about 6 meV, on average.", "The bands have a gap of 1.14 eV, against a gap of 0.63 eV in r²SCAN with spin–orbit coupling.", "Within 0.3 eV of their bottom, the conduction bands have minima at Γ (one valley) and at the zone-boundary point k = (1, 0, 0) (one valley, 0.08 eV higher). Here k is in the reciprocal axes of the conventional cell. Valleys with a barrier of under 15 meV between them count as one. Where two bands cross, the interpolation can make the crossing look like a valley.", "The sums count the calculated bands' states within 1.2 eV of the band edges, with BoltzTraP2's limit on the Fermi function's argument (fd._FD_XMAX) set to 60. For the second set, our script finds the mean squared velocity at each energy in bins of 0.005 meV, on up to eight randomly shifted k-meshes.", "BoltzTraP2 interpolated the bands from 281 k-points that symmetry leaves distinct, and misses further points near the edges by about 1 meV. As a check, the sums were repeated with those further points in the interpolation, with other random shifts. That changes the given tables of Seebeck coefficients and conductivities by 1% or less, with a coefficient's size taken as at least 86 μV/K and at most 500.", "The undoped values hang on the gap, and the coefficient above all on the assumption that electrons and holes have the same relaxation time. At 600 and 900 K they hold only for a perfect crystal, since a real one's defects can outnumber so few carriers. At 300 K so few carriers cross the gap that they aren't given.", "A null Seebeck coefficient at one doping is where the Fermi level would lie over 0.5 eV beyond the gap, which wasn't calculated.", "The highest power factor is sought among the dopings of 10¹⁷ to 10²¹ per cm³ that give the coefficient the carriers' own sign, and leave the Fermi level within 0.5 eV of the gap. At 300 K its coefficient is under 100 μV/K in size, so the carriers' own conduction of heat would leave a poor thermoelectric."]}, "run_times": {"this_property": ["r²SCAN+SOC single point with band energies, 7 runs (8 atoms, 5×5×5 k-mesh): from 8 s (bands at 7 k-points) to 62 s (bands at 131 k-points) on 16 vCPUs, summing to 2.7 min.", "Gaussian-process model of a hybrid's correction to the bands, 3 runs: 2 s each on 4 vCPUs (AMD EPYC), summing to 6 s.", "HSE06+SOC single point with band energies, 2 runs (8 atoms, 16 k-points, light settings): 2.6 min (bands at 19 k-points) and 2.7 min (bands at 24 k-points) on 16 vCPUs (Intel Xeon).", "BoltzTraP2, band interpolation and Boltzmann transport, 2 runs (8 atoms, 8 bands): 28 s (281 irreducible k-points) and 29 s (309 irreducible k-points) on 4 vCPUs (AMD EPYC).", "BoltzTraP2, band interpolation and search for valleys (8 atoms, 8 bands, 281 irreducible k-points): 11 s on 4 vCPUs (AMD EPYC).", "Together these used 2.2 vCPU-hours."]}}